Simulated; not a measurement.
{"fragment": "SiCl2OCH(CH2N(CH3)2)(CH3)", "formula": "SiC5H12NOCl2", "face": "NiSi(111)", "about": "Part of a network of reactions for the thermal atomic layer deposition of NiSi on itself. The slab was cut from the crystal at rev-vdW-DF2's lattice (a = 5.156, b = 3.364, c = 5.600 Å), and is 8.2 Å thick, with its lowest 57% of atoms held and Ni and Si outermost. In rev-vdW-DF2 it had the lowest surface energy, by only 1 to 3%, of 39 endings of 9 low-index faces that aren't polar, each in its smallest cell, at chemical potentials midway between those of the film's equilibria with its two neighbouring solids. In rev-vdW-DF2's tests of this slab with Cl, CO and an adatom, a finer k-mesh than the energies' moved an energy of adsorption by up to 0.01 eV (0.8%), a wider cell (where the site was the same) by 0.009 eV (0.7%), and more held layers by 0.03 eV (2.3%), where the percentages are of those energies' mean size.", "method": "Plane-wave PAW DFT. rev-vdW-DF2 made the structures and vibrations, from starts that learned potentials proposed, and r²SCAN+rVV10, optB88-vdW and RPBE are single points on those structures. optB88-vdW is close kin to rev-vdW-DF2, so their agreement shows little, and RPBE has no dispersion, so it binds large fragments too weakly. A star marks what is adsorbed. Each fragment is alone in its cell on a clean face, where a film that grows is crowded and rough. Energies are electronic, with no zero-point energy unless they say so. The slab is Ni56Si64, with its lowest 68 atoms held, in a cell of 1.54 nm² by 27.5 Å, with a dipole correction. Its k-mesh is 2×2 shifted for structures and 3×3 shifted for energies, which are extrapolated from a Gaussian smearing of 0.2 eV. Each energy had a search for lower electronic states. rev-vdW-DF2's also tested for a magnet, and the other methods have spin only where it found one. Free molecules and solids were relaxed in rev-vdW-DF2 too, in cells and meshes of their own, and each method has one cutoff for them and the slab. Atoms count as bonded within 1.22 times the sum of their covalent radii plus 0.1 Å, and hollows of different stacking aren't told apart. Wavenumbers are with the slab held still, so by the reduced mass the stretch of a bond to one of its atoms is too low, by up to about half where that atom is much the lighter.", "search": "The learned potential PET-MAD relaxed 112 starts, which were made by docking it at random sites. It then tried 96 changes to the lowest. Another learned potential relaxed 144 more starts. DFT relaxed 4 of the proposed structures.", "known_errors": ["Against 9 binding energies of H, O and small molecules on Ru, Rh and Ir, derived from measurements, the mean absolute error was 0.33 eV (29% of the mean size) in rev-vdW-DF2, 0.49 (43%) in r²SCAN+rVV10, 0.33 (29%) in optB88-vdW and 0.29 (25%) in RPBE. In rev-vdW-DF2, all of them were too strong. RPBE's error is mostly that of NH₃ and two alkanes, which it binds too weakly or not at all. In rev-vdW-DF2, 7 differences between them of over 0.2 eV (0.61 on average) were 25% off, and 100% had the right sign. So rev-vdW-DF2 missed our pass mark (0.2 eV and 25%, with differences under 50% off and 85% right in sign). Trends between faces are barely tested. No measured case had a halogen, a precursor or a large ligand, or was on Mo or a compound.", "A random 75 early fragments were searched again, about three times as hard and from another seed. In rev-vdW-DF2 that found a state over 0.1 eV lower (3% of a mean formation energy) in 6 of them, by at most 0.8 eV. The larger ones among them had had about 50 to 65 starts on PET-MAD, where later ones have 112."], "first_starts_that_became_something_else_on_PET-MAD": {"SiClOCH(CH2N(CH3)2)(CH3)* + Cl*": 14, "cyclo[CH(CH3)CH2N(CH3)2SiClO]* + Cl*": 2, "cyclo[CH(CH3)CH2N(CH3)2SiO]* + 2 Cl*": 1, "cyclo[CH(CH3)CH2N(CH3)2SiCl2O]*": 1}, "formation_energy_eV": {"reaction": "5 CH4(g) + NH3(g) + H2O(g) + SiH4(g) + 2 HCl(g) → SiCl2OCH(CH2N(CH3)2)(CH3)* + 9.5 H2(g)", "rev-vdW-DF2": 0.07, "r²SCAN+rVV10": 0.3, "optB88-vdW": -0.13, "RPBE": 3.56, "range": "3.69 eV, 364% of their mean size (0.43 eV without RPBE)", "signs": "differ"}, "in_rev-vdW-DF2": {"bonded": "N to 1 Si; Si to 1 Ni", "bonds_to_the_slab_Å": {"N10–Si(s)": [2.09], "Si20–Ni(s)": [2.25]}, "own_bonds_Å": {"C1–C5": 1.52, "C5–C7": 1.52, "C7–N10": 1.51, "N10–C11": 1.5, "N10–C15": 1.49, "C5–O19": 1.43, "O19–Si20": 1.68, "Si20–Cl21": 2.11, "Si20–Cl22": 2.11}, "bader_charge_e": -0.16, "bader_charges_e": {"C1": 0.02, "C5": 0.49, "C7": 0.26, "N10": -1.09, "C11": 0.26, "C15": 0.27, "O19": -1.33, "Si20": 2.13, "Cl21": -0.75, "Cl22": -0.74}, "work_function_eV": {"clean": 4.92, "with_it": 4.4}, "d_band_centre_of_the_bonded_atoms_when_clean_eV": -2.01, "largest_move_of_a_slab_atom_Å": 0.14, "wavenumbers_cm-1": "28 52 64 88 92 99 110 135 162 171 188 216 230 235 246 271 285 311 329 352 433 456 464 478 508 536 694 799 868 899 925 961 986 1048 1075 1084 1123 1144 1172 1201 1265 1281 1339 1352 1368 1388 1399 1413 1419 1425 1432 1438 1441 1445 2763 2922 2933 2941 2942 2989 3011 3014 3019 3027 3032 3066", "poses_and_their_eV_above_it_on_the_structures_mesh": [["N to 1 Si; Si to 1 Ni", 0.0], ["N to 1 Si; Si to 1 Ni; Cl to 1 Si", 0.03], ["N to 1 Si; Si to 1 Si", 0.04], ["N to 1 Si; Si to 1 Ni and 1 Si; Cl to 1 Si", 0.07]], "structure_Å": "C1 0.00 0.00 3.31; H2 -0.44 -0.96 3.01; H3 1.07 -0.02 3.06; H4 -0.10 0.12 4.40; C5 -0.68 1.16 2.58; H6 -0.58 0.99 1.48; C7 -2.17 1.15 2.90; H8 -2.53 0.12 2.74; H9 -2.31 1.41 3.97; N10 -3.10 2.05 2.12; C11 -4.47 1.76 2.65; H12 -5.20 2.42 2.16; H13 -4.47 1.93 3.73; H14 -4.73 0.71 2.43; C15 -2.82 3.48 2.40; H16 -1.83 3.76 2.02; H17 -3.60 4.10 1.93; H18 -2.82 3.64 3.49; O19 -0.07 2.40 2.91; Si20 1.27 3.04 2.11; Cl21 2.96 2.23 3.08; Cl22 1.18 5.01 2.86; Si(s) -3.07 1.63 0.07; Ni(s) 1.42 2.73 -0.11"}, "run_times": ["a search for a fragment's poses with the learned potential PET-MAD (142 atoms): 941 s on 16 vCPUs (AMD EPYC).", "relaxations with a learned potential, and not DFT (142 atoms): 36 s on one shared H100.", "rev-vdW-DF2 relaxation of a slab, 5 runs (120 to 142 atoms): 55 to 505 s each on 16 vCPUs (AMD EPYC, Intel Xeon).", "rev-vdW-DF2 single point on a slab, with a search for lower electronic states, 4 runs (120 to 142 atoms): 36 to 3,772 s each on 16 vCPUs (AMD EPYC, Intel Xeon).", "r²SCAN+rVV10 single point on a slab, with a search for lower electronic states, 2 runs (120 to 142 atoms): 214 to 313 s each on 16 vCPUs (AMD EPYC).", "optB88-vdW single point on a slab, with a search for lower electronic states, 2 runs (120 to 142 atoms): 69 to 98 s each on 16 vCPUs (AMD EPYC).", "RPBE single point on a slab, with a search for lower electronic states, 2 runs (120 to 142 atoms): 54 to 110 s each on 16 vCPUs (AMD EPYC, Intel Xeon).", "rev-vdW-DF2 force constants of an adsorbate by finite differences in the DFT code, 4 runs (142 atoms): 773 to 5,823 s each on 16 vCPUs (AMD EPYC, Intel Xeon)."]}